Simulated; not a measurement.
{"formula": "NiCrSe2", "space_group": "P2_1/c", "property": "relaxed structure and formation energy", "method": {"name": "r²SCAN+rVV10", "program": "dft", "known_error": "On layered crystals in our tests, it missed measured formation enthalpies by 0.08 eV per atom and volumes by 1.9% on average. Its competing phases and elements may have used any of our builds. Put on one zero, their energies agreed within 0.13 meV per atom in nine of ten, but about one magnetic run in fifty ended in another state."}, "notes": ["A learned potential took the relaxation's first steps, and DFT finished it. No distortion of lower symmetry was looked for, except any that an order of spins or orbitals brings, so the crystal may be unstable against one.", "The hull is built from a list of measured and predicted phases of these elements, in the same method. Most of those were relaxed by a learned potential and then loosely by DFT, which in a few left the potential's cell as it was.", "In our tests the cohesive energies of 22 transition metals missed by 0.4 eV per atom on average, and a compound carries its elements' errors in proportion.", "A label such as Se1 counts that element's sites, in the structure's order.", "Our list of phases has no other structure of this formula, so none was compared.", "r²SCAN+rVV10 can give a metal moments that are too large, or that the real one lacks, and can choose the wrong order."], "caution": "Some of these results are doubtful; see the notes after them.", "values": {"formation_energy_eV_per_atom": -0.461, "energy_above_hull_meV_per_atom": 153, "cohesive_energy_eV_per_atom": 3.98, "band_gap_eV": 0.0, "states_at_fermi_level_per_eV_per_atom": 0.16, "unenhanced_sommerfeld_coefficient_mJ_per_K2_per_mol_of_atoms": 0.37, "density_g_per_cm3": 5.87, "volume_Å3_per_atom": 18.98, "magnetic_order": "antiferromagnetic", "kind_of_order_is_decided_in_this_method": true, "net_moment_μB_per_formula_unit": 0.0, "dimensions_of_bonding": 2, "is_polar": false, "nearest_neighbours_Å": {"Ni–Se": 2.32, "Cr–Se": 2.5}, "neighbours": {"Ni": "4 Se (2 at 2.32, 1 at 2.35 and 1 at 2.43 Å), 1 Ni at 2.46 Å and 4 Cr at 2.67 to 2.95 Å [NiSe₄ tetrahedron, angles 95 to 119°]", "Cr": "5 Se at 2.50 to 2.62 Å and 4 Ni at 2.67 to 2.95 Å", "Se1": "2 Ni at 2.35 and 2.43 Å and 3 Cr (1 at 2.55, 1 at 2.56 and 1 at 2.62 Å)", "Se2": "2 Ni at 2.32 Å and 2 Cr at 2.50 and 2.61 Å"}, "shortest_distances_of_other_pairs_Å": {"Cr–Cr": 3.08}, "lowest_mixture_of_other_formulas": [{"formula": "Cr2Se3", "space_group": "R-3", "share_of_atoms": 0.625, "formation_energy_eV_per_atom": -0.834, "structure_is_from": "the Materials Project"}, {"formula": "Ni3Se2", "space_group": "R32", "share_of_atoms": 0.312, "formation_energy_eV_per_atom": -0.295, "structure_is_from": "the Materials Project"}, {"formula": "Ni", "share_of_atoms": 0.062}], "energy_above_that_mixture_meV_per_atom": 153}, "structure": {"cell": {"a": 7.36, "b": 6.107, "c": 7.746, "beta": 119.26}, "sites": [["Ni", "4e", 0.141, 0.1362, 0.0662], ["Cr", "4e", 0.034, 0.5343, 0.8207], ["Se", "4e", 0.2033, 0.7482, 0.1445], ["Se", "4e", 0.3088, 0.2483, 0.3948]], "relaxed_in": "r²SCAN+rVV10", "before_relaxation": {"source": "a calculated one from the Alexandria database", "space_group": "P2_1/c", "cell": {"a": 7.797, "b": 5.979, "c": 7.694, "beta": 118.06}, "sites": [["Ni", "4e", 0.1259, 0.1441, 0.0616], ["Cr", "4e", 0.0309, 0.5331, 0.8227], ["Se", "4e", 0.1972, 0.7433, 0.1455], ["Se", "4e", 0.2924, 0.2441, 0.3927]]}}, "notes_on_the_results": {"notes": ["The states at the Fermi level are averaged over about 0.1 eV. Its bands overlap so little that this average may be what gives it most of them, so they and the Sommerfeld coefficient are only rough.", "Through its 4 Se, Ni shares edges with 1 Ni and 4 Cr, and corners with 2 Ni (Ni–Se–Ni 125°) and 2 Cr. Through its 5 Se, Cr shares edges with 4 Ni and 3 Cr, and corners with 2 Ni and 2 Cr (Cr–Se–Cr 130°).", "The strongest bonds, judged by their lengths, form layers, and the shortest contact between those is Se–Se at 3.62 Å.", "The formation energy is relative to ferromagnetic fcc Ni, antiferromagnetic bcc Cr and trigonal Se.", "Any gap is under 0.05 eV, as the valence and conduction bands touch or nearly do.", "Its bands, in r²SCAN+rVV10, touch or overlap only slightly, and that functional can close a real gap."]}, "run_times": {"relaxation_and_ground_state": ["The learned potential PET-OMat, first guess at the structure, which DFT may not use (16 atoms): 12 s on 4 vCPUs (AMD EPYC).", "r²SCAN+rVV10 single point, 2 runs (spin-polarised): 41 s (16 atoms, 36 k-points) and 2.7 min (32 atoms, 80 k-points, light settings) on 16 vCPUs (Intel Xeon).", "r²SCAN+rVV10 relaxation, 6 runs (spin-polarised): from 52 s (16 atoms, 300 k-points, 2 steps) to 2.1 min (32 atoms, 150 k-points, 5 steps) on 16 vCPUs (Intel Xeon), summing to 8.9 min.", "r²SCAN+rVV10 single point, 53 runs (spin-polarised, light settings): from 20 s (32 atoms, 80 k-points) to 2.3 min (16 atoms, 150 k-points) on 16 vCPUs, summing to 60 min.", "r²SCAN+rVV10 single point with band energies, 4 runs (32 atoms, 150 k-points, spin-polarised): from 78 s (bands at 14 k-points) to 8.4 min (bands at 94 k-points) on 16 vCPUs (Intel Xeon), summing to 15 min.", "Together these used 23 vCPU-hours."]}}